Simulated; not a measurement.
{"formula": "Y5Ni", "space_group": "C2/m", "property": "plasma frequency and Fermi velocity", "method": {"name": "r²SCAN", "program": "The DFT code and BoltzTraP2 26.3.1", "known_error": "In our tests on 28 metals, its plasma frequencies missed the measured ones by 13% in the median and were mostly too high, most of all in the magnets Fe and FeSn, at 1.7 and 2.6 times the measured."}, "notes": ["BoltzTraP2 interpolated the bands from 1226 irreducible k-points. The sums over the Fermi surface are at 300 K, without spin–orbit coupling. The plasma frequency is Drude's, unscreened. All electrons are taken to have one mean free path λ, which isn't calculated. Correlations that make electrons heavier are left out.", "These are the figures of the magnetic order that is given, and can change much with that order."], "caution": "The crystal's structure or ground state is in some doubt; see the notes after the results.", "values": {"plasma_frequency_eV": 1.91, "rms_fermi_velocity_1e5_m_per_s": 2.29, "resistivity_times_mean_free_path_1e-16_ohm_m2": 32.8, "lowest_plasma_frequency_eV": 1.35, "highest_plasma_frequency_eV": 2.6, "resistivity_times_mean_free_path_along_best_axis_1e-16_ohm_m2": 18.4, "resistivity_times_mean_free_path_along_worst_axis_1e-16_ohm_m2": 61.7}, "structure": {"cell": {"a": 12.181, "b": 3.58, "c": 8.573, "beta": 112.38}, "sites": [["Y", "2a", 0, 0, 0], ["Y", "4i", 0.3304, 0, 0.2105], ["Y", "4i", 0.3735, 0, 0.6206], ["Ni", "2c", 0, 0, 0.5]], "relaxed_in": "r²SCAN", "starting_structure": "a calculated one from the Alexandria database"}, "ground_state": {"method": "r²SCAN", "program": "dft", "energy_above_hull_meV_per_atom": 90, "magnetic_order": "antiferromagnetic", "kind_of_order_is_decided_in_this_method": false}, "notes_on_the_results": {"notes": ["The plasma frequency is 2.60 eV along b, 1.55 at 11° from c and 1.35 at 11° from the normal to the bc plane, with a root mean square of 1.91. On their own k-mesh, these sums have 0.77 states per eV and atom at the Fermi level.", "The resistivity times λ is 18.4 × 10⁻¹⁶ Ω m² along b, 47.3 at 5° from c and 61.7 at 5° from the normal to the bc plane, with a harmonic mean of 32.8.", "The remaining notes are on the crystal's structure and ground state.", "The magnetic order is undecided, since the lowest states are too close to rank with confidence. DFT often gives a metal weak moments that the real one lacks, so this one's may not be real."]}, "run_times": {"this_property": ["r²SCAN single point with band energies, 8 runs (12 atoms, 288 k-points, spin-polarised): from 48 s (bands at 65 k-points) to 1.9 min (bands at 613 k-points) on 16 vCPUs (AMD EPYC), summing to 11 min.", "BoltzTraP2, band interpolation and Boltzmann transport, 4 runs (12 atoms, 22 bands): from 5 s (65 irreducible k-points) to 11 s (1,226 irreducible k-points) on 4 vCPUs (AMD EPYC), summing to 27 s.", "Together these used 2.9 vCPU-hours."]}}